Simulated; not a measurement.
{"material": "amorphous SiO₂/largely crystalline HfO₂ with an oxide layer of 50% La and 50% W, at 10.9×10¹⁴ cations/cm²", "family": "thinner and thicker dipole layers between amorphous silica and largely crystalline hafnia", "design": {"dopant": "W", "codopant": "La", "share": 50, "cations": 12}, "added_cations_1e14_per_cm2": {"La": 5.44, "W": 5.44}, "method": "Learned potentials made this structure. NEP89 quenched the two films, and PET-MAD relaxed them, and then, with every mass set to 25 u, melted the middle of the stack at 5000 K, held it at 3200 K for 4.5 ps, cooled it to 1400 K in 9 ps and then to 100 K, and relaxed it. r²SCAN at 500 eV (PAW, Γ point, dipole correction) then relaxed it for up to 12 steps, towards 0.12 eV/Å. Atoms tagged 0 stayed where the potentials put them, and those tagged 2 moved as one body. The undoped stacks' and crystalline oxides' values were calculated beforehand in the DFT code, with the same PAW files. A threshold shift is the vacuum step of a blank, which is the same stack with a layer of HfO₂, less this stack's. The blank's layer has as many cations as this one. What HSE06 adds to the blank is taken from a blank with eight. No cell was tested for whether bonds still join the silica to the hafnia.", "check_against_measurements": "At this dose the method failed its check. With La, Al and Y, mean shifts from the blank were 0.37 V off, where predicting no shift gives 0.29, though the three came out in the measured order. From the stack with no layer, which wasn't the check's zero, they were 0.20 V off. The measured values were interpolated or scaled from other doses, and the other elements and quantities are unchecked at this one. Measured with La alone, in other stacks: −55 mV for each 10¹⁴/cm² (Suarez-Segovia et al., IEEE Electron Device Letters), and −0.35 V from a cap of unknown dose (Sato et al., VLSI Symposium 2008). No measured shift was compared for W.", "limits": "There is no silicon channel, gate metal or fixed charge, and the layer was put at the interface by hand. The potentials have no explicit long-range electrostatics. PET-MAD's energies favour large dipoles more than r²SCAN's do, so it probably exaggerates differences between layers. The slab's free faces can set its gap. The melt's height is fixed by an assumed volume for each oxide, which the added thickness mostly repeats.", "note": "This is one small glass. Its step scatters from glass to glass by 0.6 to 1.2 V, depending on the layer, so only the mean of many is a prediction. A state's shares are as the DFT code divides it among the atoms, and another division would give other shares.", "zero_of_the_shifts": "The blank only adds HfO₂ to HfO₂, which should shift nothing, yet its vacuum step lies 0.41 ± 0.05 V from that of the stack with no layer, for an unknown cause. So the zero of these shifts is unsure by about that much, and those from the blank were mostly more negative than the measured ones.", "threshold_shift_of_all_cells_V": {"mean": -0.725, "standard_error": 0.071, "cells": 125, "mean_from_the_stack_with_no_layer": -0.318}, "r2SCAN": {"vacuum_step_hafnia_less_silica_eV": -1.079, "slab_gap_eV": 3.693, "highest_filled_state_shares": {"O": 0.96, "Si": 0.03, "Hf": 0.0, "W": 0.01, "La": 0.01}, "lowest_empty_state_shares": {"O": 0.39, "Si": 0.01, "Hf": 0.05, "W": 0.51, "La": 0.04}, "threshold_shift_V": -0.33, "largest_force_left_eV_per_angstrom": 0.101, "dopants": {"La": {"effective_coordination_number": 5.85, "oxygen_bond_angstrom": 2.468, "share_of_its_oxygens_on_Si": 0.31, "share_of_its_oxygens_on_Hf": 0.47}, "W": {"effective_coordination_number": 4.45, "oxygen_bond_angstrom": 1.828, "share_of_its_oxygens_on_Si": 0.14, "share_of_its_oxygens_on_Hf": 0.48}}, "Si_O_Si_bridges": 42, "oxygens_on_one_Si": 12, "O_O_bonds": 0}, "structure_from_the_learned_potentials": {"cell_angstrom": [10.5, 10.5, 32.0], "elements": "O O Si O O O O O O O Si O O O Si Si O O Si Si O O Si Si O O Si O Si Si O Si Si Si Si Si O Si Si O Si O Si O O O O O Si O O O O O O Si O O O O O O O Si O O Si O O O O O Hf O O Hf O O O O O Hf Hf Hf O Hf O O O O Hf O O O Hf O O Hf Hf O O O O O O O Hf O O O Hf Hf Hf O O O O O O O O Hf O O O Hf Hf Hf O Hf O Hf O O Hf O O O O Hf Hf Hf O O W O W O O O O O O W W O La O O O O La O O O O O O W O O O La W O O La O O O La La O", "tags": "010111010010110100001001011111000111000000000101000011110111110111111000211212212211112222212211112211211212211121122121221121121222211211221221111111111111111111111111111111111111111", "positions_angstrom": [[8.918, 8.432, 8.417], [3.49, 2.023, 11.965], [9.775, 1.052, 7.183], [8.89, 8.944, 10.977], [8.24, 6.625, 10.098], [4.129, 10.011, 9.691], [4.837, 8.443, 8.015], [6.716, 3.259, 15.883], [6.283, 1.078, 8.631], [0.777, 1.049, 6.596], [3.083, 9.372, 15.721], [5.702, 6.305, 5.586], [0.594, 10.207, 10.82], [4.83, 6.905, 9.995], [7.134, 6.383, 6.459], [1.973, 2.513, 12.393], [3.78, 4.45, 5.332], [2.109, 9.531, 5.471], [1.842, 8.138, 6.312], [5.511, 2.351, 7.985], [6.739, 4.866, 13.748], [2.535, 3.349, 7.285], [4.111, 5.93, 5.982], [8.875, 5.132, 10.28], [6.579, 3.515, 7.762], [6.28, 5.916, 16.16], [0.623, 1.112, 10.016], [2.718, 6.226, 11.434], [0.966, 0.976, 14.742], [8.132, 8.233, 9.783], [4.159, 5.885, 7.606], [8.142, 3.76, 7.484], [2.794, 3.078, 8.854], [6.061, 4.629, 15.217], [1.613, 5.038, 11.01], [6.535, 4.323, 12.244], [8.94, 2.442, 6.884], [2.239, 0.499, 6.169], [9.228, 8.556, 6.826], [8.087, 7.658, 6.057], [5.133, 6.892, 8.449], [8.111, 5.044, 6.459], [3.501, 2.99, 6.021], [4.367, 2.756, 9.054], [4.866, 2.257, 6.511], [0.739, 2.12, 11.376], [2.849, 6.98, 5.663], [5.204, 4.993, 11.579], [3.508, 9.333, 8.344], [3.264, 0.193, 7.45], [6.653, 6.576, 8.001], [2.259, 8.384, 7.881], [6.722, 9.094, 9.729], [7.955, 4.499, 11.466], [0.008, 5.273, 10.696], [5.055, 1.574, 12.308], [0.204, 7.961, 6.369], [2.278, 4.323, 9.727], [8.594, 9.592, 13.414], [9.524, 7.022, 16.986], [5.74, 0.5, 11.279], [9.218, 4.29, 15.641], [8.663, 4.085, 8.995], [5.746, 10.411, 9.767], [5.158, 0.913, 13.778], [0.316, 5.487, 18.637], [4.413, 6.409, 11.449], [1.916, 1.741, 9.239], [6.124, 2.776, 12.247], [9.102, 10.183, 6.574], [2.8, 1.732, 5.238], [9.939, 0.973, 8.803], [10.242, 7.805, 26.335], [4.964, 9.83, 22.939], [6.846, 2.162, 20.983], [6.741, 2.557, 26.337], [8.516, 2.426, 22.947], [1.494, 3.85, 26.709], [3.242, 1.082, 24.948], [6.465, 7.365, 21.462], [10.24, 9.056, 24.751], [3.242, 2.556, 26.335], [1.599, 6.332, 21.442], [10.257, 8.967, 22.614], [7.069, 10.077, 21.03], [5.02, 5.966, 21.274], [8.492, 1.411, 26.762], [3.242, 6.332, 24.95], [6.743, 6.332, 24.949], [8.49, 9.1, 26.709], [8.492, 5.219, 25.237], [1.43, 2.436, 22.353], [10.242, 6.334, 24.946], [1.49, 1.409, 26.76], [8.59, 2.426, 16.391], [2.77, 8.429, 17.055], [7.172, 8.752, 16.369], [10.243, 3.559, 22.638], [3.242, 7.806, 26.337], [4.991, 1.41, 26.761], [3.165, 4.805, 20.933], [1.958, 7.244, 19.623], [10.241, 1.083, 24.949], [3.022, 3.939, 17.724], [8.437, 6.459, 19.473], [4.992, 6.66, 26.761], [10.25, 7.578, 18.925], [6.741, 9.055, 24.753], [10.241, 3.807, 24.755], [10.047, 10.297, 21.101], [6.858, 8.971, 22.644], [8.453, 1.041, 21.459], [6.743, 7.804, 26.336], [4.956, 4.947, 23.033], [9.755, 2.546, 20.659], [4.987, 3.85, 26.71], [8.488, 3.852, 26.711], [8.546, 7.776, 22.852], [6.742, 1.082, 24.95], [10.33, 4.903, 21.036], [8.494, 6.659, 26.762], [4.992, 10.469, 25.236], [1.509, 4.944, 23.065], [1.454, 10.204, 23.135], [3.241, 3.806, 24.752], [3.134, 3.448, 22.561], [6.641, 3.41, 22.605], [1.49, 10.47, 25.234], [8.718, 6.793, 14.289], [4.991, 5.22, 25.237], [4.991, 9.1, 26.71], [8.49, 10.471, 25.236], [6.741, 3.805, 24.754], [3.566, 7.198, 21.893], [3.049, 8.999, 22.678], [1.49, 9.1, 26.708], [1.808, 2.159, 13.971], [8.481, 10.279, 23.148], [3.242, 9.054, 24.752], [10.242, 2.556, 26.337], [8.379, 6.275, 21.495], [1.491, 5.22, 25.237], [1.49, 6.659, 26.762], [8.686, 3.679, 18.179], [9.687, 6.025, 15.481], [6.833, 4.859, 21.241], [2.899, 8.83, 18.868], [2.951, 8.346, 14.521], [8.644, 4.994, 23.093], [6.21, 10.434, 18.41], [0.315, 7.893, 12.667], [10.244, 7.461, 21.008], [4.526, 8.101, 19.162], [7.679, 10.156, 17.518], [10.074, 9.394, 12.353], [8.614, 8.946, 18.544], [6.679, 7.002, 18.068], [7.324, 0.781, 15.935], [4.834, 2.39, 22.595], [2.919, 9.728, 20.809], [5.183, 2.573, 18.512], [1.246, 0.935, 20.056], [0.565, 10.486, 13.542], [0.798, 2.835, 18.589], [1.376, 7.712, 22.86], [0.906, 9.297, 18.819], [4.589, 9.958, 15.866], [0.894, 6.021, 14.989], [3.989, 3.746, 19.123], [2.079, 0.208, 15.691], [3.272, 0.089, 18.559], [8.835, 1.062, 17.932], [5.065, 0.73, 20.457], [10.105, 3.937, 19.223], [10.202, 1.599, 15.513], [4.744, 7.286, 12.736], [4.782, 1.812, 16.0], [1.856, 4.157, 12.38], [3.281, 2.448, 20.322], [4.481, 4.254, 15.014], [6.383, 9.282, 14.208], [3.024, 6.15, 14.154], [5.04, 5.295, 19.275]]}, "structure_after_r2SCAN": {"cell_angstrom": [10.5, 10.5, 32.0], "elements": "O O Si O O O O O O O Si O O O Si Si O O Si Si O O Si Si O O Si O Si Si O Si Si Si Si Si O Si Si O Si O Si O O O O O Si O O O O O O Si O O O O O O O Si O O Si O O O O O Hf O O Hf O O O O O Hf Hf Hf O Hf O O O O Hf O O O Hf O O Hf Hf O O O O O O O Hf O O O Hf Hf Hf O O O O O O O O Hf O O O Hf Hf Hf O Hf O Hf O O Hf O O O O Hf Hf Hf O O W O W O O O O O O W W O La O O O O La O O O O O O W O O O La W O O La O O O La La O", "tags": "010111010010110100001001011111000111000000000101000011110111110111111000211212212211112222212211112211211212211121122121221121121222211211221221111111111111111111111111111111111111111", "positions_angstrom": [[8.918, 8.432, 8.417], [3.424, 2.008, 11.88], [9.775, 1.052, 7.183], [8.823, 9.045, 10.905], [8.222, 6.638, 10.107], [4.111, 10.011, 9.688], [4.837, 8.443, 8.015], [6.409, 3.029, 15.763], [6.283, 1.078, 8.631], [0.777, 1.049, 6.596], [2.793, 9.251, 15.544], [5.702, 6.305, 5.586], [0.607, 10.159, 10.769], [4.795, 6.921, 9.992], [7.134, 6.383, 6.459], [1.924, 2.491, 12.352], [3.78, 4.45, 5.332], [2.109, 9.531, 5.471], [1.842, 8.138, 6.312], [5.511, 2.351, 7.985], [6.556, 4.734, 13.731], [2.535, 3.349, 7.285], [4.111, 5.93, 5.982], [8.83, 5.132, 10.285], [6.579, 3.515, 7.762], [5.861, 5.696, 16.101], [0.626, 1.08, 10.003], [2.654, 6.227, 11.404], [0.822, 0.964, 14.643], [8.102, 8.235, 9.76], [4.159, 5.885, 7.606], [8.142, 3.76, 7.484], [2.794, 3.078, 8.854], [5.775, 4.417, 15.129], [1.564, 5.032, 10.978], [6.437, 4.293, 12.191], [8.94, 2.442, 6.884], [2.239, 0.499, 6.169], [9.228, 8.556, 6.826], [8.087, 7.658, 6.057], [5.133, 6.892, 8.449], [8.111, 5.044, 6.459], [3.501, 2.99, 6.021], [4.367, 2.756, 9.054], [4.866, 2.257, 6.511], [0.684, 2.091, 11.355], [2.849, 6.98, 5.663], [5.118, 4.99, 11.537], [3.508, 9.333, 8.344], [3.264, 0.193, 7.45], [6.653, 6.576, 8.001], [2.259, 8.384, 7.881], [6.68, 9.063, 9.682], [7.874, 4.513, 11.451], [-0.039, 5.251, 10.688], [4.983, 1.554, 12.225], [0.204, 7.961, 6.369], [2.247, 4.33, 9.698], [8.571, 9.488, 13.379], [9.332, 6.975, 16.737], [5.717, 0.438, 11.269], [8.9, 4.187, 15.535], [8.663, 4.085, 8.995], [5.735, 10.394, 9.742], [5.036, 0.899, 13.689], [-0.189, 5.32, 18.506], [4.349, 6.417, 11.44], [1.92, 1.74, 9.242], [6.056, 2.74, 12.095], [9.102, 10.183, 6.574], [2.8, 1.732, 5.238], [9.939, 0.973, 8.803], [9.683, 7.546, 26.121], [4.422, 9.617, 22.756], [6.344, 1.985, 20.752], [6.183, 2.298, 26.124], [7.976, 2.18, 22.744], [0.936, 3.591, 26.495], [2.683, 0.823, 24.734], [5.926, 7.158, 21.236], [9.681, 8.797, 24.538], [2.683, 2.297, 26.121], [1.073, 6.144, 21.252], [9.715, 8.74, 22.398], [6.504, 9.879, 20.814], [4.481, 5.774, 21.09], [7.933, 1.152, 26.548], [2.683, 6.074, 24.736], [6.184, 6.073, 24.735], [7.932, 8.841, 26.496], [7.933, 4.961, 25.023], [0.887, 2.22, 22.169], [9.684, 6.075, 24.732], [0.932, 1.15, 26.546], [8.324, 2.269, 16.201], [2.458, 8.278, 16.856], [6.812, 8.587, 16.224], [9.693, 3.324, 22.435], [2.683, 7.547, 26.123], [4.433, 1.151, 26.547], [2.617, 4.629, 20.722], [1.49, 7.088, 19.429], [9.682, 0.824, 24.735], [2.439, 3.916, 17.518], [7.926, 6.296, 19.25], [4.434, 6.401, 26.548], [9.787, 7.414, 18.721], [6.182, 8.796, 24.539], [9.682, 3.548, 24.541], [9.508, 10.077, 20.885], [6.303, 8.76, 22.417], [7.916, 0.817, 21.238], [6.184, 7.546, 26.122], [4.403, 4.722, 22.828], [9.231, 2.339, 20.458], [4.429, 3.592, 26.496], [7.93, 3.593, 26.498], [7.998, 7.554, 22.614], [6.183, 0.824, 24.736], [9.753, 4.702, 20.862], [7.935, 6.4, 26.548], [4.433, 10.21, 25.023], [0.964, 4.726, 22.85], [0.896, 9.979, 22.924], [2.683, 3.547, 24.538], [2.591, 3.232, 22.342], [6.118, 3.201, 22.383], [0.932, 10.211, 25.02], [8.513, 6.629, 14.057], [4.433, 4.961, 25.023], [4.432, 8.841, 26.496], [7.932, 10.212, 25.022], [6.183, 3.546, 24.54], [3.038, 7.006, 21.717], [2.514, 8.809, 22.464], [0.931, 8.841, 26.494], [1.76, 2.125, 13.934], [7.925, 10.046, 22.926], [2.683, 8.795, 24.538], [9.683, 2.297, 26.124], [7.852, 6.057, 21.274], [0.932, 4.961, 25.023], [0.932, 6.401, 26.548], [8.211, 3.472, 17.995], [9.454, 5.888, 15.282], [6.288, 4.662, 21.025], [2.433, 8.669, 18.681], [2.528, 8.275, 14.33], [8.065, 4.749, 22.88], [5.861, 10.459, 18.14], [0.219, 7.806, 12.56], [9.745, 7.248, 20.811], [4.072, 7.977, 19.033], [7.348, 10.02, 17.326], [10.024, 9.338, 12.3], [8.18, 8.801, 18.42], [6.133, 6.909, 17.945], [7.198, 0.553, 15.672], [4.299, 2.187, 22.34], [2.387, 9.561, 20.603], [4.583, 2.471, 18.272], [0.704, 0.736, 19.818], [0.517, 10.474, 13.425], [0.324, 2.686, 18.411], [0.85, 7.503, 22.672], [0.467, 9.126, 18.568], [4.312, 9.79, 15.643], [0.656, 5.78, 14.772], [3.392, 3.641, 18.912], [1.887, 0.165, 15.62], [2.816, -0.067, 18.377], [8.567, 0.88, 17.732], [4.542, 0.589, 20.186], [9.607, 3.757, 19.056], [10.032, 1.581, 15.355], [4.668, 7.282, 12.736], [4.336, 1.68, 15.834], [1.811, 4.135, 12.337], [2.708, 2.305, 20.097], [4.212, 4.036, 14.84], [6.26, 9.268, 14.046], [2.832, 6.082, 14.111], [4.479, 5.155, 19.089]]}, "run_times": ["melt and quench of 2 cells with the learned potential PET-MAD, 64 runs (183 atoms): 2,870 to 6,989 s each on 4 vCPUs (AMD EPYC, Intel Xeon).", "r²SCAN relaxation, 127 runs (183 atoms): 169 to 1,057 s each on 16 vCPUs (AMD EPYC, Intel Xeon).", "HSE06 single point, 3 runs (183 atoms): 567 to 1,254 s each on 16 vCPUs (AMD EPYC, Intel Xeon)."]}